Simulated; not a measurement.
{"formula": "ScRuRhAl", "space_group": "Pmmm", "property": "relaxed structure and formation energy", "method": {"name": "r²SCAN", "program": "dft", "known_error": "On alloys and other crystals with few anions or none in our tests, it missed measured formation enthalpies by 0.05 eV per atom and volumes by 1.5% on average. Its competing phases and elements may have used any of our builds. Put on one zero, their energies agreed within 0.13 meV per atom in nine of ten, but about one magnetic run in fifty ended in another state."}, "notes": ["A learned potential took the relaxation's first steps, and DFT finished it. No distortion of lower symmetry was looked for, except any that an order of spins or orbitals brings, so the crystal may be unstable against one.", "The hull is built from a list of measured and predicted phases of these elements, in the same method. Most of those were relaxed by a learned potential and then loosely by DFT, which in a few left the potential's cell as it was.", "In our tests the cohesive energies of 22 transition metals missed by 0.4 eV per atom on average, and a compound carries its elements' errors in proportion.", "The states at the Fermi level are averaged over about 0.1 eV.", "The formation energy is relative to hcp Sc (ferromagnetic in r²SCAN, unlike the real metal; the moments lower that metal by about 40 meV per Sc atom), hcp Ru, fcc Rh and fcc Al.", "Our list of phases has no other structure of this formula, so none was compared."], "values": {"formation_energy_eV_per_atom": -0.912, "energy_above_hull_meV_per_atom": 12, "cohesive_energy_eV_per_atom": 5.75, "band_gap_eV": 0.0, "states_at_fermi_level_per_eV_per_atom": 0.38, "unenhanced_sommerfeld_coefficient_mJ_per_K2_per_mol_of_atoms": 0.89, "density_g_per_cm3": 7.78, "volume_Å3_per_atom": 14.72, "magnetic_order": "none", "dimensions_of_bonding": 3, "is_polar": false, "nearest_neighbours_Å": {"Ru–Al": 2.67, "Sc–Rh": 2.67}, "neighbours": {"Sc": "4 Rh at 2.67 Å, 4 Ru at 2.67 Å, 4 Al at 3.06 Å and 2 Sc at 3.14 Å", "Ru": "4 Al at 2.67 Å, 4 Sc at 2.67 Å, 4 Rh at 3.06 Å and 2 Ru at 3.14 Å", "Rh": "4 Sc at 2.67 Å, 4 Al at 2.67 Å, 4 Ru at 3.06 Å and 2 Rh at 3.14 Å", "Al": "4 Ru at 2.67 Å, 4 Rh at 2.67 Å, 4 Sc at 3.06 Å and 2 Al at 3.14 Å"}, "lowest_mixture_of_other_formulas": [{"formula": "RuRhAl2", "space_group": "Fm-3m", "share_of_atoms": 0.5, "formation_energy_eV_per_atom": -0.995, "structure_is_from": "the Materials Project"}, {"formula": "Sc2RuRh", "space_group": "Fm-3m", "share_of_atoms": 0.5, "formation_energy_eV_per_atom": -0.853, "structure_is_from": "the Materials Project"}], "energy_above_that_mixture_meV_per_atom": 12}, "structure": {"cell": {"a": 3.138, "b": 4.332, "c": 4.333}, "sites": [["Sc", "1a", 0, 0, 0], ["Ru", "1d", 0.5, 0, 0.5], ["Rh", "1f", 0.5, 0.5, 0], ["Al", "1g", 0, 0.5, 0.5]], "relaxed_in": "r²SCAN", "before_relaxation": {"source": "a calculated one from the Alexandria database", "space_group": "Pmmm", "cell": {"a": 3.159, "b": 4.361, "c": 4.362}, "sites": [["Sc", "1a", 0, 0, 0], ["Ru", "1d", 0.5, 0, 0.5], ["Rh", "1f", 0.5, 0.5, 0], ["Al", "1g", 0, 0.5, 0.5]]}}, "notes_on_the_results": {"notes": ["No lower state came from starting with parallel or opposed spins."]}, "run_times": {"relaxation_and_ground_state": ["The learned potential PET-MAD, first guess at the structure, which DFT may not use (4 atoms): 9 s on 4 vCPUs (AMD EPYC).", "r²SCAN single point, 10 runs: from 6 s (4 atoms, 160 k-points, spin-polarised) to 17 s (8 atoms, 256 k-points, spin-polarised, light settings) on 4 vCPUs (AMD EPYC), summing to 1.9 min.", "r²SCAN relaxation (4 atoms, 576 k-points, 5 steps): 12 s on 4 vCPUs (AMD EPYC).", "r²SCAN relaxation (4 atoms, 3,388 k-points, 5 steps): 13 s on 16 vCPUs (AMD EPYC).", "r²SCAN single point with band energies (4 atoms, 756 k-points, bands at 570 k-points): 16 s on 4 vCPUs (AMD EPYC).", "Together these used 13 vCPU-minutes."]}}